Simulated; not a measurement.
{"material": "amorphous SiO₂/largely crystalline HfO₂ with an oxide layer of 50% Dy and 50% Y", "family": "dipole layers between amorphous silica and largely crystalline hafnia", "design": {"dopant": "Dy", "codopant": "Y", "share": 50}, "added_cations_1e14_per_cm2": {"Dy": 3.63, "Y": 3.63}, "method": "Learned potentials made this structure. NEP89 quenched the two films, and PET-MAD relaxed them, and then, with every mass set to 25 u, melted the middle of the stack at 5000 K, held it at 3200 K for 4.5 ps, cooled it to 1400 K in 9 ps and then to 100 K, and relaxed it. r²SCAN in our DFT code at 500 eV (PAW, Γ point, dipole correction) then relaxed it for up to 12 steps, towards 0.12 eV/Å. Atoms tagged 0 stayed where the potentials put them, and those tagged 2 moved as one body. The undoped stacks' and crystalline oxides' values were calculated beforehand in our DFT code, with the same PAW files. A threshold shift is the vacuum step of a blank, which is the same stack with a layer of HfO₂, less this stack's. The learned potential is poor for open 4f shells, so it melted Y in place of Dy, and only the DFT relaxation tells the two apart. There Dy is trivalent, with its 4f electrons held in the core, so their levels are left out of the gap.", "check_against_measurements": "This method missed its check: for six elements, differences between mean shifts were 0.32 V off, where 0.25 was allowed and predicting no change gives 0.44. That supports a large change's direction, and not its size. The other quantities are unchecked. Measured with Dy alone, in other stacks: about −0.25 V from a 1 nm cap, of which an unknown share reached the interface (Van Elshocht et al., Journal of Vacuum Science and Technology B 27, 209, 2009). Measured with Y alone, in other stacks: −0.14 V for 0.1 nm of its oxide, and −0.22 V for 0.7 nm (Zheng et al., IEEE Transactions on Electron Devices, 2022).", "limits": "There is no silicon channel, gate metal or fixed charge, and the layer was put at the interface by hand. The potentials have no explicit long-range electrostatics. PET-MAD's energies favour large dipoles more than r²SCAN's do, so it probably exaggerates differences between layers. The slab's free faces can set its gap. The melt's height is fixed by an assumed volume for each oxide, which the added thickness mostly repeats.", "note": "This is one small glass. Its step scatters from glass to glass by 0.6 to 1.2 V, depending on the layer, so only the mean of many is a prediction. A state's shares are as our DFT code divides it among the atoms, and another division would give other shares.", "caution": "Some of these results are doubtful; see the notes after them.", "zero_of_the_shifts": "The blank only adds HfO₂ to HfO₂, which should shift nothing, yet its vacuum step lies 0.26 ± 0.05 V from that of the stack with no layer, for an unknown cause. So the zero of these shifts is unsure by about that much, and those from the blank were mostly more negative than the measured ones.", "threshold_shift_of_all_cells_V": {"mean": -0.301, "standard_error": 0.07, "cells": 128, "mean_from_the_stack_with_no_layer": -0.036}, "r2SCAN": {"vacuum_step_hafnia_less_silica_eV": -1.87, "slab_gap_eV": 3.905, "highest_filled_state_shares": {"Si": 0.03, "O": 0.96, "Hf": 0.0, "Y": 0.01, "Dy": 0.0}, "lowest_empty_state_shares": {"Si": 0.0, "O": 0.45, "Hf": 0.55, "Y": 0.0, "Dy": 0.0}, "threshold_shift_V": 0.004, "largest_force_left_eV_per_angstrom": 0.087, "dopants": {"Dy": {"effective_coordination_number": 6.05, "oxygen_bond_angstrom": 2.327, "share_of_its_oxygens_on_Si": 0.64, "share_of_its_oxygens_on_Hf": 0.73}, "Y": {"effective_coordination_number": 4.32, "oxygen_bond_angstrom": 2.225, "share_of_its_oxygens_on_Si": 0.41, "share_of_its_oxygens_on_Hf": 0.65}}, "Si_O_Si_bridges": 36, "oxygens_on_one_Si": 24, "O_O_bonds": 0}, "structure_from_the_learned_potentials": {"cell_angstrom": [10.5, 10.5, 29.0], "elements": "Si O O O O Si O Si O O O O O O O O Si O O O O Si Si O Si Si Si Si O O O O O O O O O Si O O O Si Si O O O Si O Si Si Si Si O O Si O O O O O O O Si Si O O Si Si O Si O O O O O O O Hf O O O O O O Hf Hf Hf Hf Hf Hf Hf O O Hf Hf Hf Hf Hf Hf Hf Hf Hf Hf O O O O O Hf O O O Hf O O Hf O O O O O O O O O O O O O Hf O O Hf O O O O O Hf O O O O O O O O O O O O Y O Dy O Dy Y Y O O Dy Y O Dy", "tags": "00000110011001011111111110001000100000011011111001110100100101001111111022111212111212111222212111111221221221112122111222122212221122221112211211111111111111111111", "positions_angstrom": [[9.438, 1.567, 7.235], [3.667, 6.087, 7.394], [10.252, 8.343, 5.614], [7.912, 2.169, 7.387], [0.241, 3.894, 8.516], [2.896, 2.745, 11.459], [0.776, 9.396, 15.624], [0.986, 3.529, 7.142], [6.335, 0.138, 7.149], [6.48, 5.188, 11.271], [4.392, 9.361, 13.344], [3.45, 8.221, 8.917], [4.907, 9.695, 5.257], [2.468, 2.134, 12.942], [9.073, 8.654, 8.113], [3.096, 4.321, 11.644], [9.582, 4.501, 12.307], [1.483, 0.709, 19.973], [10.428, 0.331, 11.124], [1.482, 8.654, 12.042], [4.289, 2.051, 11.04], [6.23, 6.643, 10.629], [0.39, 8.088, 16.492], [9.619, 6.051, 12.752], [10.374, 5.09, 9.538], [6.342, 1.71, 7.504], [2.511, 9.424, 8.327], [1.383, 8.343, 5.818], [8.455, 5.045, 16.743], [2.467, 2.821, 7.265], [5.47, 8.047, 7.197], [5.261, 2.635, 6.688], [8.524, 3.434, 12.939], [9.355, 0.16, 6.454], [1.267, 4.969, 6.468], [10.402, 2.577, 6.379], [9.43, 6.233, 8.854], [3.481, 10.419, 5.669], [10.253, 1.352, 8.628], [1.793, 10.319, 9.432], [5.3, 6.416, 9.335], [2.72, 5.62, 6.148], [6.343, 1.656, 15.404], [9.493, 4.337, 10.701], [5.968, 1.693, 9.104], [5.523, 7.64, 11.713], [1.25, 2.863, 13.772], [7.583, 8.795, 5.869], [6.082, 9.27, 6.334], [5.695, 1.331, 10.668], [5.618, 9.187, 12.299], [8.968, 7.666, 9.384], [2.229, 6.995, 5.384], [9.915, 8.312, 10.51], [9.071, 9.065, 6.525], [2.196, 9.582, 5.099], [1.853, 3.789, 14.982], [1.453, 8.596, 7.424], [3.56, 4.339, 5.481], [7.533, 7.473, 10.106], [3.37, 10.364, 7.309], [1.682, 2.235, 10.429], [4.518, 7.212, 8.206], [3.714, 2.834, 6.168], [9.674, 7.307, 15.762], [9.779, 2.697, 16.17], [0.017, 9.236, 11.672], [9.111, 3.65, 17.252], [1.131, 5.839, 10.152], [0.773, 1.011, 9.863], [6.867, 1.928, 11.643], [3.457, 1.497, 5.238], [0.234, 9.85, 21.875], [3.738, 2.076, 22.083], [0.588, 3.998, 12.762], [1.94, 8.562, 20.006], [10.184, 8.345, 17.958], [7.237, 0.604, 23.464], [5.574, 3.958, 19.945], [7.233, 9.85, 21.876], [6.017, 2.88, 16.608], [4.333, 6.17, 19.505], [1.729, 3.32, 20.227], [5.485, 7.011, 23.894], [6.382, 6.155, 19.971], [3.736, 0.602, 23.462], [8.37, 7.11, 17.478], [7.424, 9.79, 19.788], [2.84, 5.752, 15.663], [1.985, 8.441, 22.359], [8.986, 3.194, 22.379], [8.984, 4.568, 23.848], [1.987, 1.754, 23.899], [0.157, 9.62, 19.606], [5.486, 8.441, 22.359], [0.002, 2.051, 19.516], [6.143, 2.505, 18.656], [0.294, 0.978, 16.003], [6.575, 3.878, 12.773], [3.338, 4.295, 19.402], [2.985, 7.384, 18.596], [7.235, 5.86, 23.474], [3.735, 5.861, 23.473], [5.968, 8.197, 20.244], [8.985, 7.01, 23.894], [5.484, 9.815, 23.826], [0.056, 0.6, 17.956], [1.983, 4.568, 23.848], [5.486, 3.193, 22.38], [8.736, 6.129, 19.399], [5.791, 2.519, 14.134], [1.682, 7.179, 16.905], [0.235, 5.86, 23.472], [3.065, 4.56, 17.456], [3.733, 4.601, 21.894], [0.236, 0.604, 23.462], [5.968, 0.723, 19.503], [7.081, 7.463, 15.807], [9.093, 0.587, 19.967], [0.234, 4.602, 21.893], [5.485, 4.569, 23.848], [7.236, 4.603, 21.893], [3.92, 9.164, 18.246], [0.236, 2.079, 22.084], [8.988, 9.813, 23.827], [1.984, 7.01, 23.892], [7.055, 9.342, 13.058], [3.736, 7.324, 22.077], [0.234, 7.324, 22.076], [8.986, 8.44, 22.359], [6.555, 6.241, 18.08], [3.995, 2.338, 18.564], [1.987, 3.193, 22.379], [8.986, 1.753, 23.901], [7.235, 7.324, 22.076], [7.237, 2.078, 22.085], [2.181, 1.198, 15.948], [9.279, 3.415, 20.394], [10.401, 5.128, 19.892], [5.488, 1.753, 23.901], [1.986, 9.816, 23.827], [1.745, 5.858, 19.465], [9.015, 8.58, 20.308], [3.731, 9.849, 21.874], [4.238, 7.005, 16.559], [9.618, 9.317, 13.02], [8.07, 2.79, 18.187], [0.172, 1.627, 13.975], [7.798, 1.057, 15.06], [5.332, 0.527, 16.006], [7.392, 8.925, 17.974], [2.39, 9.131, 13.907], [5.562, 10.236, 11.019], [8.274, 7.449, 13.862], [6.965, 5.433, 13.951], [8.478, 0.844, 13.014], [3.577, 0.259, 19.68], [5.542, 8.9, 16.677], [10.436, 3.89, 18.258], [2.349, 6.946, 14.119], [6.156, 5.386, 15.953], [1.819, 5.996, 12.087], [4.339, 4.67, 15.07], [3.634, 2.723, 16.168]]}, "structure_after_r2SCAN": {"cell_angstrom": [10.5, 10.5, 29.0], "elements": "Si O O O O Si O Si O O O O O O O O Si O O O O Si Si O Si Si Si Si O O O O O O O O O Si O O O Si Si O O O Si O Si Si Si Si O O Si O O O O O O O Si Si O O Si Si O Si O O O O O O O Hf O O O O O O Hf Hf Hf Hf Hf Hf Hf O O Hf Hf Hf Hf Hf Hf Hf Hf Hf Hf O O O O O Hf O O O Hf O O Hf O O O O O O O O O O O O O Hf O O Hf O O O O O Hf O O O O O O O O O O O O Y O Dy O Dy Y Y O O Dy Y O Dy", "tags": "00000110011001011111111110001000100000011011111001110100100101001111111022111212111212111222212111111221221221112122111222122212221122221112211211111111111111111111", "positions_angstrom": [[9.438, 1.567, 7.235], [3.667, 6.087, 7.394], [10.252, 8.343, 5.614], [7.912, 2.169, 7.387], [0.241, 3.894, 8.516], [2.958, 2.795, 11.381], [0.893, 9.551, 15.493], [0.986, 3.529, 7.142], [6.335, 0.138, 7.149], [6.514, 5.233, 11.231], [4.544, 9.404, 13.437], [3.45, 8.221, 8.917], [4.907, 9.695, 5.257], [2.564, 2.26, 12.897], [9.073, 8.654, 8.113], [3.186, 4.373, 11.486], [9.656, 4.574, 12.266], [1.585, 0.93, 19.794], [10.44, 0.385, 11.09], [1.587, 8.776, 11.919], [4.337, 2.066, 11.012], [6.263, 6.697, 10.625], [0.48, 8.242, 16.345], [9.666, 6.125, 12.673], [10.397, 5.109, 9.511], [6.342, 1.71, 7.504], [2.511, 9.424, 8.327], [1.383, 8.343, 5.818], [8.522, 5.214, 16.598], [2.467, 2.821, 7.265], [5.47, 8.047, 7.197], [5.261, 2.635, 6.688], [8.606, 3.495, 12.893], [9.355, 0.16, 6.454], [1.267, 4.969, 6.468], [10.402, 2.577, 6.379], [9.43, 6.233, 8.854], [3.481, 10.419, 5.669], [10.253, 1.352, 8.628], [1.805, 10.337, 9.424], [5.312, 6.457, 9.352], [2.72, 5.62, 6.148], [6.408, 1.832, 15.295], [9.529, 4.361, 10.674], [5.998, 1.692, 9.101], [5.574, 7.681, 11.738], [1.331, 2.99, 13.693], [7.583, 8.795, 5.869], [6.082, 9.27, 6.334], [5.74, 1.348, 10.664], [5.703, 9.236, 12.305], [8.998, 7.676, 9.383], [2.229, 6.995, 5.384], [9.959, 8.336, 10.494], [9.071, 9.065, 6.525], [2.196, 9.582, 5.099], [1.933, 3.944, 14.882], [1.453, 8.596, 7.424], [3.56, 4.339, 5.481], [7.564, 7.529, 10.118], [3.37, 10.364, 7.309], [1.724, 2.263, 10.393], [4.518, 7.212, 8.206], [3.714, 2.834, 6.168], [9.768, 7.464, 15.615], [9.84, 2.85, 16.012], [0.085, 9.289, 11.617], [9.192, 3.826, 17.089], [1.162, 5.875, 10.079], [0.804, 1.048, 9.836], [6.932, 1.932, 11.619], [3.457, 1.497, 5.238], [0.332, 10.084, 21.686], [3.836, 2.31, 21.894], [0.688, 4.115, 12.671], [2.065, 8.785, 19.809], [10.284, 8.532, 17.8], [7.335, 0.838, 23.274], [5.683, 4.149, 19.793], [7.33, 10.083, 21.687], [6.146, 3.096, 16.463], [4.442, 6.365, 19.346], [1.818, 3.546, 20.047], [5.582, 7.244, 23.705], [6.455, 6.356, 19.822], [3.834, 0.836, 23.273], [8.46, 7.304, 17.329], [7.515, 9.986, 19.59], [2.913, 5.871, 15.508], [2.083, 8.675, 22.17], [9.083, 3.428, 22.19], [9.081, 4.802, 23.659], [2.084, 1.988, 23.71], [0.264, 9.82, 19.432], [5.583, 8.674, 22.17], [0.078, 2.242, 19.348], [6.238, 2.694, 18.507], [0.369, 1.125, 15.868], [6.663, 3.955, 12.73], [3.442, 4.483, 19.234], [3.119, 7.565, 18.386], [7.332, 6.094, 23.284], [3.832, 6.095, 23.284], [6.06, 8.418, 20.06], [9.082, 7.243, 23.705], [5.581, 10.049, 23.637], [0.135, 0.765, 17.813], [2.081, 4.802, 23.659], [5.584, 3.426, 22.191], [8.878, 6.339, 19.216], [5.75, 2.646, 14.048], [1.77, 7.333, 16.739], [0.332, 6.094, 23.283], [3.203, 4.726, 17.29], [3.831, 4.834, 21.705], [0.334, 0.838, 23.273], [6.068, 0.917, 19.34], [7.157, 7.607, 15.654], [9.185, 0.79, 19.805], [0.332, 4.836, 21.703], [5.582, 4.802, 23.658], [7.333, 4.836, 21.704], [4.033, 9.345, 18.031], [0.333, 2.313, 21.894], [9.086, 10.047, 23.638], [2.082, 7.244, 23.703], [7.17, 9.426, 12.973], [3.833, 7.558, 21.888], [0.332, 7.557, 21.886], [9.083, 8.673, 22.17], [6.654, 6.442, 17.947], [4.105, 2.531, 18.397], [2.085, 3.426, 22.19], [9.084, 1.986, 23.712], [7.332, 7.557, 21.887], [7.335, 2.312, 21.896], [2.236, 1.404, 15.853], [9.386, 3.641, 20.216], [10.533, 5.327, 19.691], [5.586, 1.987, 23.712], [2.084, 10.049, 23.638], [1.878, 6.054, 19.27], [9.107, 8.792, 20.123], [3.828, 10.083, 21.685], [4.317, 7.153, 16.422], [9.736, 9.367, 12.992], [8.18, 2.957, 18.056], [0.25, 1.75, 13.854], [7.838, 1.21, 14.915], [5.386, 0.751, 15.951], [7.482, 9.127, 17.772], [2.465, 9.214, 13.795], [5.561, 10.257, 11.019], [8.371, 7.539, 13.752], [7.078, 5.506, 13.877], [8.571, 0.911, 12.9], [3.67, 0.439, 19.468], [5.622, 9.073, 16.436], [10.536, 4.081, 18.07], [2.411, 7.054, 13.962], [6.218, 5.556, 15.852], [1.982, 6.067, 11.941], [4.421, 4.846, 14.877], [3.763, 2.876, 15.994]]}, "notes_on_the_results": {"known_limit": "Where our DFT code holds a lanthanide's 4f shell in the core, it uses pslibrary's PAW files with an added f projector. That projector was set by agreement with VASP, so a repeat in VASP isn't wholly independent. "}, "run_times": ["melt and quench of 2 cells with the learned potential PET-MAD, 64 runs (164 atoms): 2,441 to 5,552 s each on 4 vCPUs (AMD EPYC, Intel Xeon).", "r²SCAN relaxation in our DFT code, 128 runs (164 atoms): 108 to 2,228 s each on 16 vCPUs (AMD EPYC, Intel Xeon).", "HSE06 single point in our DFT code, 4 runs (164 atoms): 458 to 1,429 s each on 16 vCPUs (AMD EPYC, Intel Xeon)."]}